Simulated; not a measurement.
{"formula": "SrAsSe2F", "space_group": "P4/nmm", "property": "dielectric response", "method": {"name": "r²SCAN perturbation theory for the field, and r²SCAN+rVV10 finite displacements for the vibrations, at 0 K", "program": "dft", "known_error": "In our tests against measurements, in r²SCAN, electronic permittivities of main-group and closed-shell compounds were typically 4% too high (65 crystals)."}, "notes": ["In our tests on crystals that have gaps under 1.5 eV and no Pb or Bi, the electronic permittivity was up to 40% off.", "The indices and the reflectance, at normal incidence, hold well below the gap and above the vibrations, and the polarisability is by Clausius and Mossotti's relation. A single permittivity is a mean over directions, and the single index and the reflectance follow from the mean electronic permittivity. The principal indices are listed lowest first, and the birefringence is their spread.", "Tensors have x along a and y in the plane of a and b, and a Born tensor is that of the atom at its site's listed position, with a row for each direction of the field. An element's sites are numbered in the structure's order.", "The listed frequencies are harmonic, at Γ and transverse, with each degenerate set given once, and a negative one is imaginary. Stability away from Γ wasn't calculated."], "caution": "Some of these results are doubtful; see the notes after them.", "structure": {"origin_choice": 2, "cell": {"a": 3.935, "c": 14.116}, "sites": [["Sr", "2c", 0.25, 0.25, 0.1041], ["As", "2c", 0.25, 0.25, 0.6311], ["Se", "2c", 0.25, 0.25, 0.3962], ["Se", "2c", 0.25, 0.25, 0.7973], ["F", "2a", 0.75, 0.25, 0]], "relaxed_in": "r²SCAN+rVV10", "starting_structure": "a calculated one from the Alexandria database"}, "values": {"static_permittivity": null, "electronic_permittivity": 48.9, "ionic_permittivity": null, "refractive_index": 6.99, "principal_refractive_indices": [2.403, 8.393, 8.393], "birefringence": 5.99, "reflectance_below_the_gap": 0.562, "electronic_polarisability_Å3_per_formula_unit": 24.6, "static_permittivity_tensor": null, "electronic_permittivity_tensor": [[70.4, 0, 0], [0, 70.4, 0], [0, 0, 5.77]], "born_charges_e": [{"site": "Sr", "mean": 2.95, "tensor": [[2.28, 0, 0], [0, 2.28, 0], [0, 0, 4.28]]}, {"site": "As", "mean": 11.0, "tensor": [[15.39, 0, 0], [0, 15.39, 0], [0, 0, 2.22]]}, {"site": "Se1", "mean": -10.42, "tensor": [[-15.24, 0, 0], [0, -15.24, 0], [0, 0, -0.78]]}, {"site": "Se2", "mean": -1.69, "tensor": [[-1.25, 0, 0], [0, -1.25, 0], [0, 0, -2.56]]}, {"site": "F", "mean": -1.84, "tensor": [[-1.19, 0, 0], [0, -1.19, 0], [0, 0, -3.15]]}], "infrared_active_frequencies_cm-1": [-214, 56, 73, 132, 141, 244, 248, 346], "permittivity_that_each_adds": null, "other_optical_frequencies_cm-1": [-204, 44, 70, 82, 112, 162, 185, 245, 291, 326], "highest_polar_longitudinal_frequency_cm-1": 400}, "ground_state": {"method": "r²SCAN+rVV10", "program": "dft", "energy_above_hull_meV_per_atom": 58, "magnetic_order": "none"}, "notes_on_the_results": {"notes": ["The least direct gap is only 0.35 eV in r²SCAN+rVV10, whose gaps are usually too narrow, so the electronic permittivity and the figures that grow with it may be too large. In our tests r²SCAN's ε∞ was 7% above measurement in GaAs, but 29% in Cu₂O, whose band edge has d states.", "The static permittivity is too unsure to count as a result. A vibration at Γ is imaginary, at 214i cm⁻¹, so in r²SCAN+rVV10 the crystal would distort, unless zero-point motion or heat holds it. The ions' response holds only at a minimum. Moving the atoms along the vibration at 214i cm⁻¹ would lower the space group to Aem2 or Pmn2_1, or further, depending on how its components are combined. From the electrons and the real vibrations alone, the static permittivity would be 72.1 in the plane of a and b and 14.8 along c, with a mean of 53.0. That leaves out a polar vibration that came out imaginary or at zero, so a real crystal's value may be far higher for a field along that vibration's dipole.", "The lowest optical vibration's kinetic energy is 50% As and 50% Se, and the highest one's 65% F, 14% Se and 12% As.", "By site, the lowest vibration's kinetic energy is 50% As and 50% Se1.", "The structure's symmetry forbids piezoelectricity.", "The remaining notes are on the crystal's structure and ground state.", "In r²SCAN+rVV10, a gap as narrow as this crystal's is often half the real one, or less."]}, "run_times": {"this_property": ["r²SCAN+rVV10 finite-difference Γ-point phonons with their ground state (10 atoms, 196 k-points): 35 s on 16 vCPUs (AMD EPYC).", "r²SCAN DFPT permittivity and Born charges with their ground state (10 atoms, 196 k-points, 1,875-point k-mesh for the density and further k-points of its own for the field's response): 2.8 min on 16 vCPUs (Intel Xeon).", "Together these used 55 vCPU-minutes."]}}